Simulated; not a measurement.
{"formula": "HgSb4S8", "space_group": "C2/c", "property": "relaxed structure and ground state", "method": {"name": "r²SCAN+D3", "program": "dft", "in_general": "The crystal is relaxed with density functional theory in a plane-wave PAW code, using r²SCAN+D3, with spin. That is r²SCAN, a meta-GGA functional, with the D3(BJ) correction for dispersion forces. DFT starts from a learned potential's guess (PET-MAD or PET-OMat) where that lies near the starting structure, and from the starting structure too where the guess goes far. A few collinear magnetic orders are tried wherever a moment survives, and the relaxation keeps the starting symmetry unless such an order lowers it. All this is at 0 K, for perfectly ordered crystals, without zero-point energy, spin–orbit coupling or a Hubbard U. D3 adds an attraction between pairs of atoms, whose strength goes by their elements and their numbers of neighbours. It is used with Becke–Johnson damping and without its three-body term. D4 has one, but its pair terms differ too, since they depend on charges and have other fitted numbers. In the binding between layers, chains or molecules, that difference outweighed the triples in about half of 38 crystals that we compared. For some elements the pairs' strength can change abruptly with the number of neighbours, which put steps of up to 75 meV per atom in the energies of their measured crystals as we scaled the cells. Such steps turned up with Cr, Mn, Fe, Co, Ni, Ge, Mo, Tc, Ru, Pd, In, Sn, W, Re, Tl and Pb, though seldom with some of them."}, "structure": {"cell": {"a": 21.688, "b": 3.928, "c": 30.292, "beta": 104.12}, "sites": [["Hg", "4a", 0, 0, 0], ["Hg", "4e", 0, 0.5026, 0.25], ["Sb", "8f", 0.0745, 0.0237, 0.8694], ["Sb", "8f", 0.0746, 0.4797, 0.1193], ["Sb", "8f", 0.2142, 0.4686, 0.0422], ["Sb", "8f", 0.2142, 0.0513, 0.7921], ["S", "8f", 0.0388, 0.0025, 0.6719], ["S", "8f", 0.0387, 0.4979, 0.422], ["S", "8f", 0.0924, -0.0028, 0.5596], ["S", "8f", 0.0923, 0.5002, 0.3097], ["S", "8f", 0.1822, 0.4825, 0.2286], ["S", "8f", 0.1823, 0.0067, 0.9787], ["S", "8f", 0.2227, 0.0116, 0.6486], ["S", "8f", 0.2225, 0.4925, 0.8986]], "relaxed_in": "r²SCAN+D3", "starting_structure": "a measured one from the Crystallography Open Database", "before_relaxation": {"space_group": "C2/c", "cell": {"a": 21.426, "b": 3.995, "c": 30.154, "beta": 104.26}, "sites": [["Hg", "4a", 0, 0, 0], ["Hg", "4e", 0, 0.4966, 0.25], ["Sb", "8f", 0.0747, 0.062, 0.8695], ["Sb", "8f", 0.0751, 0.4411, 0.1194], ["Sb", "8f", 0.2133, 0.435, 0.0423], ["Sb", "8f", 0.2137, 0.1015, 0.7917], ["S", "8f", 0.0394, 0.0128, 0.6727], ["S", "8f", 0.0387, 0.4879, 0.4226], ["S", "8f", 0.0936, 0.0013, 0.5595], ["S", "8f", 0.0937, 0.4915, 0.3101], ["S", "8f", 0.1814, 0.4673, 0.2278], ["S", "8f", 0.1817, 0.0138, 0.978], ["S", "8f", 0.2224, 0.0226, 0.6487], ["S", "8f", 0.2219, 0.4866, 0.8986]]}}, "values": {"volume_Å3_per_atom": 24.06, "density_g_per_cm3": 5.01, "formation_energy_eV_per_atom": -0.293, "band_gap_eV": 1.33, "least_direct_gap_eV": 1.46, "magnetic_order": "none"}, "measured": ["Measured at an unlisted temperature: a = 21.426 Å, b = 3.995 Å, c = 30.154 Å and β = 104.26° (Borisov et al., Crystallography Reports 55, 224, 2010; COD 9017849). The relaxed volume is the same. In the measured cell, the relaxed fractional coordinates put every atom within 0.21 Å of its measured place."], "notes_on_the_results": {"notes": ["Relaxed HgSb₄S₈: space group C2/c, 52 atoms in the primitive cell, 24.06 Å³ per atom, 5.01 g/cm³", "Neighbours: Hg1 and Hg2 have 2 S at 2.35 Å (180° apart) [4 more S at 3.32 to 3.35 Å]. Sb1, Sb2 and Sb3 have 5 S at 2.47 to 2.89 Å [more S from 3.36 Å]. Sb4 has 6 S (5 at 2.48 to 2.90 and 1 at 3.33 Å) [2 more S at 3.56 to 3.63 Å]. S1, S2, S5 and S6 have 3 Sb at 2.47 to 2.83 Å. S3 has 1 Hg at 2.35 Å and 2 Sb at 2.70 and 2.83 Å. S4 has 1 Hg at 2.35 Å and 3 Sb (1 at 2.69, 1 at 2.83 and 1 at 3.33 Å). S7 and S8 have 1 S at 2.07 Å and 2 Sb at 2.68 to 2.90 Å. The shortest Sb–Sb distance is 3.72 Å and Hg–Hg 3.93 Å.", "The strongest bonds, judged by their lengths, form layers, and the shortest contact between those is Sb–S at 3.33 Å.", "DFT ends in this structure both from the starting structure and from a learned potential's guess.", "Formation energy: −0.293 eV per atom, from solid Hg (space group R-3m), rhombohedral Sb (space group R-3m) and orthorhombic S₈ (space group Fddd).", "Magnetism: no moments survive from a start with parallel spins.", "Band gap (r²SCAN+D3): 1.33 eV, indirect, from a point near k = (0.14, 0.23, 0.03) to a point near k = (0.43, 0, −0.37). The least direct gap is 1.46 eV, at a point near k = (0.15, 0, −0.14). Here k is in the reciprocal axes of the conventional cell."]}, "run_times": {"this_calculation": ["The learned potential PET-MAD, first guess at the structure, which DFT may not use (52 atoms): 16 s on 4 vCPUs (Intel Xeon).", "r²SCAN+D3 single point, 2 runs (52 atoms, 12 k-points, spin-polarised): 20 to 26 s each on 16 vCPUs.", "r²SCAN+D3 relaxation, 3 runs (52 atoms): from 31 s (40 k-points, 2 steps) to 59 s (12 k-points, 13 steps) on 16 vCPUs, summing to 2.3 min.", "r²SCAN+D3 single point with band energies, 5 runs (52 atoms, 12 k-points): from 14 s (bands at 10 k-points) to 67 s (bands at 39 k-points) on 16 vCPUs, summing to 4.2 min.", "s-dftd3, D3 dispersion energies at several volumes (52 atoms): 1 s on 4 vCPUs (AMD EPYC).", "Together these used 1.9 vCPU-hours."]}}